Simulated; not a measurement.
{"formula": "C12H12O4", "space_group": "C2/m", "property": "refractive index and optical absorption", "method": {"name": "r²SCAN+rVV10 by independent particles, moved to HSE06's gap, without excitons, local fields, phonons or spin–orbit coupling", "program": "dft", "known_error": "In our tests on three crystals of molecules or rare-gas atoms the refractive index was 6 to 9% too high, partly because their relaxed cells are denser than the measured ones."}, "notes": ["Local fields, which are strong in a molecule or a molecular ion, would lower the index most along its bonds, and can halve the birefringence, though they hardly changed a carbonate's.", "The onsets rest on HSE06's gap, which is too narrow in such crystals, and leave out excitons, which lower a real edge and so take back much of that error, or reverse it. In our two tests, that gap lay 0.3 and 0.4 eV above the measured edge of absorption.", "Coordinates of k are in the reciprocal axes of the conventional cell.", "The remaining notes are on the crystal's structure and ground state.", "In a crystal of molecules, the gap in r²SCAN+rVV10 was typically 35 to 45% narrower than by G₀W₀ in our tests."], "values": {"refractive_index_at_long_wavelengths": 1.64, "electronic_permittivity": 2.69, "refractive_index_at_589_nm": 1.66, "refractive_index_at_589_nm_by_polarisation": {"along b": 1.59, "at 22° from c": 1.67, "at 25° from a": 1.71}, "birefringence_at_long_wavelengths": 0.118, "birefringence_at_589_nm": 0.126, "abbe_number": 58, "onset_of_direct_absorption_at_1_per_μm_eV": 6.16, "onset_above_band_gap_eV": 0.13, "onset_of_direct_absorption_at_10_per_μm_eV": 6.89, "direct_absorption_at_589_nm_per_μm": 0, "efficiency_of_an_ideal_solar_cell_0.5_μm_thick_by_direct_absorption_percent": 0.0}, "structure": {"cell": {"a": 13.571, "b": 6.129, "c": 5.785, "beta": 92.11}, "sites": [["C", "4i", 0.05, 0, 0.2099], ["C", "4i", 0.0985, 0, 0.9697], ["C", "4i", 0.2044, 0, 0.9219], ["C", "4i", 0.3172, 0, 0.6235], ["C", "8j", 0.0239, 0.18, 0.8792], ["H", "4i", 0.0904, 0, 0.3759], ["H", "4i", 0.3127, 0, 0.4358], ["H", "8j", 0.0466, 0.3233, 0.7841], ["H", "8j", 0.1453, 0.3546, 0.3097], ["O", "4i", 0.2167, 0, 0.6932], ["O", "4i", 0.2724, 0, 0.0646]], "relaxed_in": "r²SCAN+rVV10", "starting_structure": "a measured one from the Crystallography Open Database"}, "ground_state": {"method": "r²SCAN+rVV10", "program": "dft", "energy_above_hull_meV_per_atom": 392, "magnetic_order": "none"}, "notes_on_the_results": {"notes": ["Every transition is moved up by 1.27 eV, which makes the least direct gap 6.11 eV, as in HSE06. The band gap in HSE06 is 6.03 eV, and without phonons nothing is absorbed between the two.", "The transition across r²SCAN+rVV10's least direct gap, at a point near k = (0, 0.26, 0.04), is weak: its Kane energy 2|p|²/m is 0.01 eV, as a mean over polarisations. The first transition at that point whose mean Kane energy is 1 eV or more lies 1.74 eV higher.", "Some polarisation reaches 1 per μm at 6.11 eV, and at 6.89 eV all of them do, a spread of 0.77 eV. The first polarisation lies along b and the last nearly perpendicular to the ab plane, 90° apart. In between, the strongest absorption falls back to 1.4 per μm, at 6.33 eV.", "Up to 13 eV, the mean ε₂, smoothed by 0.1 eV, has peaks of 1.2 at 7.0 eV, 2.8 at 7.5 eV, 1.7 at 9.6 eV and 3.3 at 12.1 eV.", "The remaining notes are on the crystal's structure and ground state.", "Its volume ends 7% smaller than in the measured structure from which it began. The calculation leaves out thermal and zero-point expansion."]}, "run_times": {"this_property": ["HSE06 single point with band energies (28 atoms, 30 k-points, bands at 7 k-points): 13 s on 16 vCPUs (AMD EPYC).", "r²SCAN+rVV10 single point with independent-particle optics (28 atoms, 70 k-points, 35-point k-mesh for the optics, 105 bands, k·p interpolation between the k-points): 19 s on 16 vCPUs (AMD EPYC).", "r²SCAN+rVV10 single point with independent-particle optics (28 atoms, 70 k-points, 1 k-point for the optics, 44 empty bands): 13 s on 16 vCPUs (AMD EPYC).", "Together these used 12 vCPU-minutes."]}}